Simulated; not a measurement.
{"formula": "Ba3Co4Si16", "space_group": "I4/mmm", "property": "Bader charges", "method": {"name": "r²SCAN, with Bader's analysis of the density", "program": "our DFT code", "known_error": "In our tests on over 100 crystals, our DFT code's and VASP's mean charges of an element differed by 0.01 e in the median, and by about 0.3 e at most, in perchlorates, where our DFT code's match a calculation with all the electrons."}, "notes": ["Sites are numbered by element in the order of the structure's list, and are given only where an element's atoms differ by 0.05 e or more.", "A Bader charge is not an oxidation state: in a salt it's usually smaller, and in an alloy it also counts how the atoms share the space.", "Our own script averages the atoms' charges, and gives any maximum of the density on a bond between two like atoms of a non-metal or metalloid to those atoms.", "Electrons between the atoms, as in an electride, count as an atom's unless the density has a maximum there.", "The remaining notes are on the crystal's structure and ground state.", "r²SCAN puts the magnetic metals Cr, Fe and Co too low in energy beside many of their compounds, so one that has been made can seem unstable, most of all where that element is among its competing phases."], "values": {"mean_charges_e": {"Ba": 1.18, "Co": -0.9, "Si": 0.01}, "charges_of_unlike_sites_e": {"Ba1": 1.22, "Ba2": 1.15, "Si1": -0.54, "Si2": -0.46, "Si3": 0.2, "Si4": 0.16}, "mean_basin_volumes_Å3": {"Ba": 22.6, "Co": 14.6, "Si": 16.8}}, "structure": {"cell": {"a": 6.087, "c": 21.351}, "sites": [["Ba", "2a", 0, 0, 0], ["Ba", "4d", 0, 0.5, 0.25], ["Co", "8g", 0, 0.5, 0.0886], ["Si", "4e", 0, 0, 0.1951], ["Si", "4e", 0, 0, 0.3093], ["Si", "8j", 0.2146, 0.5, 0], ["Si", "16m", 0.2454, 0.2454, 0.1253]], "relaxed_in": "r²SCAN", "starting_structure": "a guess, made by putting other elements into a known structure and scaling its cell"}, "ground_state": {"method": "r²SCAN", "program": "our DFT code", "energy_above_hull_meV_per_atom": 215, "magnetic_order": "none"}, "run_times": {"this_property": ["Our DFT code, r²SCAN single point with Bader charges (23 atoms, 243 k-points): 60 s on 16 vCPUs (Intel Xeon)."]}}